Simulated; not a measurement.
{"formula": "Mg3CoPt12", "space_group": "P4/mmm", "property": "electric field gradients and quadrupole couplings", "method": {"name": "r²SCAN", "program": "dft", "known_error": "These runs use the DFT code's usual PAW data, as the ground state did."}, "notes": ["The gradients are for atoms at rest. Vzz is the tensor's principal value of largest size. A coupling is the size of eQVzz/h, for the isotope's tabulated quadrupole moment Q (Stone, IAEA, INDC(NDS)-0833, 2021). A site's number counts its element's sites in the structure's order.", "Spin–orbit coupling is left out, which can move the gradients at and beside Pt. In our tests it moved some heavy elements' by next to nothing, and Bi's in Bi₂Se₃ by over half.", "The gradients are those of the magnetic state, whose order, uneven filling of the orbitals or slight distortion can give a site a gradient or an asymmetry that the structure's symmetry forbids. Where it makes a site's atoms differ, the largest is given. An NQR line leaves out the hyperfine field of that order, which would split it.", "The remaining notes are on the crystal's structure and ground state.", "r²SCAN can give a metal moments that are too large, or that the real one lacks, and can choose the wrong order."], "caution": "Some of these results are doubtful; see the notes after them.", "values": {"sites": {"Mg1": {"Vzz_1e21_V_per_m2": 0.03}, "Mg2": {"Vzz_1e21_V_per_m2": 0.05, "asymmetry": 0.0, "isotope": "25Mg", "quadrupole_coupling_size_MHz": 0.23, "highest_NQR_line_MHz": 0.069}, "Co": {"Vzz_1e21_V_per_m2": -2.45, "asymmetry": 0.0, "isotope": "59Co", "quadrupole_coupling_size_MHz": 24.8, "highest_NQR_line_MHz": 5.32}, "Pt1": {"Vzz_1e21_V_per_m2": -7.32, "asymmetry": 0.0, "Vzz_axis": "along c"}, "Pt2": {"Vzz_1e21_V_per_m2": -7.17, "asymmetry": 0.0, "Vzz_axis": "along c"}, "Pt3": {"Vzz_1e21_V_per_m2": -7.33, "asymmetry": 0.0, "Vzz_axis": "along c"}, "Pt4": {"Vzz_1e21_V_per_m2": -6.87, "asymmetry": 0.02, "Vzz_axis": "at right angles to c"}, "Pt5": {"Vzz_1e21_V_per_m2": -6.59, "asymmetry": 0.02, "Vzz_axis": "at right angles to c"}}}, "structure": {"cell": {"a": 3.908, "c": 15.688}, "sites": [["Mg", "1a", 0, 0, 0], ["Mg", "2g", 0, 0, 0.2513], ["Co", "1b", 0, 0, 0.5], ["Pt", "1c", 0.5, 0.5, 0], ["Pt", "1d", 0.5, 0.5, 0.5], ["Pt", "2h", 0.5, 0.5, 0.2522], ["Pt", "4i", 0, 0.5, 0.1259], ["Pt", "4i", 0, 0.5, 0.3788]], "relaxed_in": "r²SCAN", "starting_structure": "a calculated one from the Alexandria database"}, "ground_state": {"method": "r²SCAN", "program": "dft", "energy_above_hull_meV_per_atom": 0, "magnetic_order": "antiferromagnetic"}, "notes_on_the_results": {"notes": ["At Pt1, a coarser mesh of k-points changes the gradient by 7%.", "At Pt2, a coarser mesh of k-points changes the gradient by 8%.", "By Löwdin's projections in the DFT code, Pt1's d orbitals hold 9.09 electrons, and dxy + dx²−y² − (dxz + dyz)/2 − dz² is +0.15, with z along the axis of Vzz; Pt2's d orbitals hold 8.98 electrons, and dxy + dx²−y² − (dxz + dyz)/2 − dz² is +0.06, with z along the axis of Vzz; Pt3's d orbitals hold 9.10 electrons, and dxy + dx²−y² − (dxz + dyz)/2 − dz² is +0.14, with z along the axis of Vzz. These counts move charge from anions to cations, so they compare only between sites with like neighbours, and to about 0.03 electron. A positive imbalance makes Vzz more positive, but uneven p orbitals, which aren't counted, often outweigh it.", "The gradient at Pt1, Pt2, Pt3, Pt4 and Pt5 is what is left of large parts that cancel.", "At Mg1, Mg2 and Co, a coarser mesh of k-points may change the gradient by up to a quarter, or by 0.04 × 10²¹ V/m² where it is small.", "We haven't compared a gradient at Pt1, Pt2, Pt3, Pt4 and Pt5 with measurement, so the known error doesn't cover it.", "At Mg1 the asymmetry comes out as 0.00, and 25Mg's coupling and highest NQR line as 0.167 and 0.05 MHz. Only Vzz is given as a value, and it shows only that the gradient is near zero, since in a metal so small a one may be mostly the k-mesh's noise."]}, "run_times": {"this_property": ["r²SCAN single point with electric field gradients (32 atoms, 200 k-points, spin-polarised): 3.5 min on 16 vCPUs (Intel Xeon).", "r²SCAN single point with electric field gradients on a coarser k-mesh as a check (32 atoms, 128 k-points, spin-polarised): 2.3 min on 16 vCPUs (Intel Xeon).", "r²SCAN single point (32 atoms, 576 k-points, spin-polarised): 5.6 min on 16 vCPUs (Intel Xeon).", "Together these used 3.1 vCPU-hours."]}}